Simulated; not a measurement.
{"material": "amorphous Zr₀.₈Si₀.₂O₂ on monolayer WS₂", "family": "amorphous insulators on monolayer channels", "design": {"channel": "WS2", "host": "Zr", "guest": "Si", "share": 0.2, "nitrogen": 0}, "what": "one periodic stack of amorphous Zr₀.₈Si₀.₂O₂ and monolayer WS₂, with two interfaces", "formula": "W12Zr32H8O84S24Si8", "method": "A stack is periodic, with one perfect trigonal prismatic sheet of 12 formula units between the two faces of a film of the insulator. The film was melted and quenched alone by the learned potential PET-MAD, with every mass set to 25 u, and four hydrogens on each face, which extra anions balance (two H₂O in an oxide). Restraints kept it within 21 Å, the anions apart, and each hydrogen on an anion near its face. That potential, with D3's dispersion, laid the sheet on the film and set the stack's height. Then r²SCAN+rVV10 relaxed its atoms for up to about eight steps at Γ, and r²SCAN at one other k-point lined up the sheet and the film's middle by the potentials at their atoms. The insulator's edges are medians over 6 cells of the glass alone, which PET-MAD quenched and r²SCAN relaxed. They are from PBE0 with 1/ε∞ of exact exchange, in one snapshot of PET-MAD's zero-point and 300 K vibrations. The sheet is cut from the 2H crystal, as r²SCAN+rVV10 relaxes that. Its edges are the free sheet's in HSE06, each moved as spin–orbit coupling moves r²SCAN's. The code is our DFT code, but for the crystal, the spin–orbit shifts and the glass's ε∞, which are VASP's.", "check_against_measurements": {"summary": "This method failed its check, against 20 barriers for holes by photoemission on MoS₂ and WS₂ of one or more layers. A change of insulator was 1.31 eV off (root mean square), where 0.5 was allowed and predicting no change gives 1.28. The values were 1.0 eV off, and the worst, one each of TiO₂ and ZnO, 2.5 eV. Three changes of channel on silica were 0.95 eV off, against 0.57. Six conduction edges by internal photoemission were from 0.4 eV too low to 1.4 eV too high. These figures are from before hydrogen was tethered to the anions in the melt. The channel's gap, which the barrier for electrons subtracts, is unchecked, as are the density, the permittivity and the bonds.", "properties": {}}, "caveats": ["The barriers rest on the dipoles of the film's faces, which the potential and the assumed amount of hydrogen set, and the standard errors leave that out. The potential feels no long-range field, and nothing keeps a film unpolarised. So a stack's barriers are for the film's middle, between faces whose own can differ by 2 eV. An insulator that is grown on a sheet may meet it quite differently, and its screening of the sheet's gap isn't included.", "A stack has a gap if r²SCAN gives it over 0.3 eV at its one k-point. The others are averaged in, and the mean is unsound if they are the majority.", "By our own rule, a cell is partly crystallised if its cations' strongest Bragg peak is over half a perfect crystal's. Glassy ones have 0.15 to 0.4 of it, and some lie between.", "The hybrid's gaps of these glasses can miss those of real films by about 2 eV either way. Silica's is 9.9 eV against a measured 8.9 (Afanas'ev and Stesmans, 2000).", "The quick quench leaves defects in some films, such as molecules of water, or silicon with under four anions."], "against_photoemission": "This very pair wasn't compared. In the check's ZrO₂ on monolayer WS₂, the barrier for holes is 0.57 eV below one group's measured value. This design may miss by another amount.", "this_stack": {"electron_barrier_ev": 1.389, "hole_barrier_ev": 2.621, "r2scan_gap_at_one_k_point_ev": 2.459}, "mean_of_all_stacks": {"electron_barrier_ev": 1.439, "hole_barrier_ev": 2.573, "percent_with_a_gap": 100.0}, "partly_crystallised": false, "strongest_bragg_peak_of_the_cations": 0.196, "closest_pair_across_without_hydrogen": {"atoms": "S–O", "angstrom": 2.93}, "hydrogens_on_no_anion": 0, "quench_ps": 14.1, "structure_from_learned_potential": {"lattice_angstrom": [[10.97, 0.0, 0.0], [-5.485, 9.5, 0.0], [0.0, 0.0, 26.197]], "sites_fractional": [["W", 0.1761, 0.663, 0.0578], ["S", 0.842, 0.3291, 0.9987], ["S", 0.8431, 0.3307, 0.1178], ["W", 0.3431, 0.9966, 0.0584], ["S", 0.0092, 0.6627, 0.9981], ["S", 0.0095, 0.663, 0.1167], ["W", 0.1762, 0.1642, 0.0581], ["S", 0.8421, 0.8292, 0.9983], ["S", 0.8434, 0.8294, 0.1177], ["W", 0.3427, 0.4965, 0.0582], ["S", 0.0091, 0.163, 0.9985], ["S", 0.0095, 0.1635, 0.1179], ["W", 0.5109, 0.8298, 0.0577], ["S", 0.1762, 0.4967, 0.9984], ["S", 0.1762, 0.4978, 0.1177], ["W", 0.5092, 0.3307, 0.0592], ["S", 0.1771, 0.9968, 0.9985], ["S", 0.1756, 0.997, 0.1169], ["W", 0.6759, 0.6628, 0.0584], ["S", 0.3441, 0.3303, 0.9987], ["S", 0.3422, 0.3305, 0.1182], ["W", 0.843, 0.996, 0.0583], ["S", 0.5096, 0.6628, 0.9983], ["S", 0.5094, 0.6637, 0.1178], ["W", 0.6768, 0.1628, 0.0586], ["S", 0.3434, 0.8303, 0.9986], ["S", 0.3446, 0.8295, 0.1168], ["W", 0.8423, 0.4962, 0.058], ["S", 0.5101, 0.1651, 0.0001], ["S", 0.5095, 0.1628, 0.1183], ["W", 0.009, 0.8293, 0.0577], ["S", 0.6748, 0.4952, 0.9991], ["S", 0.6773, 0.4973, 0.1184], ["W", 0.0097, 0.3299, 0.0582], ["S", 0.6776, 0.997, 0.999], ["S", 0.6759, 0.9957, 0.118], ["Zr", 0.5655, 0.3912, 0.6544], ["O", 0.3292, 0.5566, 0.3696], ["O", 0.4254, 0.7407, 0.2519], ["O", 0.9494, 0.2709, 0.3012], ["O", 0.3434, 0.3561, 0.5386], ["O", 0.1666, 0.6259, 0.3093], ["O", 0.8356, 0.0788, 0.603], ["Si", 0.4609, 0.0882, 0.3422], ["Si", 0.3293, 0.6423, 0.7824], ["O", 0.6725, 0.599, 0.6797], ["Zr", 0.356, 0.3919, 0.4104], ["Zr", 0.8017, 0.6296, 0.816], ["Zr", 0.2824, 0.7921, 0.2658], ["O", 0.3596, 0.9494, 0.6669], ["O", 0.6488, 0.6518, 0.2754], ["O", 0.6974, 0.9683, 0.8265], ["O", 0.3079, 0.5012, 0.8104], ["O", 0.4786, 0.4418, 0.3463], ["O", 0.769, 0.1145, 0.3983], ["Zr", 0.4239, 0.7214, 0.4186], ["Zr", 0.7853, 0.9071, 0.3933], ["O", 0.9776, 0.6619, 0.4426], ["O", 0.2077, 0.6497, 0.6473], ["O", 0.8857, 0.8001, 0.5743], ["Zr", 0.5055, 0.986, 0.8339], ["O", 0.5074, 0.704, 0.6352], ["O", 0.6046, 0.2469, 0.7017], ["O", 0.7831, 0.5512, 0.8842], ["Zr", 0.7934, 0.4324, 0.5634], ["O", 0.2664, 0.7573, 0.4241], ["O", 0.7435, 0.718, 0.4149], ["O", 0.4764, 0.908, 0.5945], ["Zr", 0.135, 0.4172, 0.3267], ["O", 0.105, 0.8683, 0.6356], ["O", 0.3511, 0.6677, 0.5527], ["O", 0.5639, 0.1691, 0.7964], ["O", 0.2001, 0.2774, 0.3564], ["O", 0.1894, 0.8261, 0.2071], ["Zr", 0.0808, 0.1174, 0.4744], ["Zr", 0.1055, 0.0078, 0.3429], ["O", 0.8485, 0.855, 0.6716], ["O", 0.4422, 0.0869, 0.4977], ["O", 0.4248, 0.6576, 0.7305], ["Zr", 0.3569, 0.3056, 0.2901], ["O", 0.3963, 0.939, 0.3137], ["O", 0.9857, 0.6297, 0.5816], ["Zr", 0.2478, 0.2627, 0.6084], ["Zr", 0.5676, 0.0563, 0.6591], ["Zr", 0.2862, 0.3288, 0.7729], ["O", 0.7249, 0.4492, 0.7799], ["O", 0.9168, 0.337, 0.5534], ["O", 0.5907, 0.8931, 0.4566], ["O", 0.7021, 0.7343, 0.8656], ["Si", 0.7022, 0.931, 0.5029], ["O", 0.4652, 0.0574, 0.4039], ["O", 0.637, 0.8198, 0.5486], ["O", 0.725, 0.0875, 0.5179], ["Zr", 0.4787, 0.2892, 0.5076], ["O", 0.6863, 0.2005, 0.6031], ["O", 0.7186, 0.7581, 0.7747], ["O", 0.6163, 0.1971, 0.3214], ["O", 0.9732, 0.6545, 0.712], ["O", 0.1786, 0.6278, 0.7618], ["O", 0.2001, 0.3767, 0.7169], ["O", 0.8475, 0.9588, 0.4791], ["O", 0.373, 0.1866, 0.6408], ["O", 0.0692, 0.8123, 0.3094], ["O", 0.6424, 0.9539, 0.694], ["Zr", 0.2279, 0.026, 0.6862], ["O", 0.1858, 0.409, 0.6006], ["O", 0.306, 0.9785, 0.8444], ["O", 0.1073, 0.1097, 0.6557], ["O", 0.1641, 0.9067, 0.3928], ["O", 0.5747, 0.3773, 0.5769], ["O", 0.1539, 0.1183, 0.2696], ["O", 0.8817, 0.8944, 0.326], ["O", 0.4808, 0.3243, 0.2343], ["O", 0.0887, 0.1233, 0.5551], ["Zr", 0.2433, 0.4622, 0.5244], ["O", 0.8902, 0.6651, 0.2258], ["O", 0.3424, 0.1364, 0.3338], ["Zr", 0.4804, 0.6409, 0.3022], ["Zr", 0.8878, 0.6831, 0.649], ["Zr", 0.7595, 0.5436, 0.4282], ["O", 0.4053, 0.7834, 0.8151], ["Zr", 0.6397, 0.1508, 0.4519], ["Si", 0.4954, 0.7726, 0.5823], ["Zr", 0.2412, 0.8027, 0.6041], ["O", 0.4716, 0.3439, 0.7507], ["O", 0.0085, 0.454, 0.3763], ["Zr", 0.2717, 0.939, 0.4592], ["Si", 0.8019, 0.1813, 0.5706], ["O", 0.2984, 0.4525, 0.2742], ["Zr", 0.2953, 0.5356, 0.6669], ["O", 0.7786, 0.4716, 0.6381], ["O", 0.7906, 0.5678, 0.5082], ["O", 0.5735, 0.7964, 0.3603], ["O", 0.0974, 0.9413, 0.4871], ["O", 0.6742, 0.2991, 0.504], ["Zr", 0.1493, 0.979, 0.8128], ["Zr", 0.9459, 0.9825, 0.6094], ["O", 0.2012, 0.1141, 0.7521], ["Si", 0.0929, 0.7116, 0.7553], ["Zr", 0.6459, 0.768, 0.7007], ["Si", 0.7672, 0.8725, 0.8239], ["Zr", 0.0717, 0.6819, 0.3716], ["O", 0.3911, 0.56, 0.464], ["Si", 0.5936, 0.2987, 0.7606], ["O", 0.7294, 0.3362, 0.4117], ["O", 0.5414, 0.0221, 0.9065], ["Zr", 0.814, 0.2778, 0.3516], ["O", 0.0131, 0.7193, 0.8085], ["O", 0.9353, 0.9235, 0.828], ["O", 0.2041, 0.8101, 0.5262], ["O", 0.1896, 0.8817, 0.7476], ["O", 0.4041, 0.4325, 0.6481], ["Zr", 0.9844, 0.7444, 0.5192], ["Zr", 0.8438, 0.7033, 0.2939], ["O", 0.1369, 0.3258, 0.4681], ["O", 0.5424, 0.4211, 0.4482], ["O", 0.2903, 0.1952, 0.4524], ["O", 0.2108, 0.1965, 0.8394], ["O", 0.0037, 0.0412, 0.4021], ["O", 0.8535, 0.5822, 0.3519], ["H", 0.1837, 0.9058, 0.1948], ["H", 0.9875, 0.7046, 0.2153], ["H", 0.079, 0.1299, 0.2556], ["H", 0.5698, 0.3646, 0.2173], ["H", 0.4733, 0.036, 0.9248], ["H", 0.7924, 0.4706, 0.8918], ["H", 0.2106, 0.2275, 0.8737], ["H", 0.7291, 0.7499, 0.9012]]}, "structure_after_r2scan": {"lattice_angstrom": [[10.97, 0.0, 0.0], [-5.485, 9.5, 0.0], [0.0, 0.0, 26.197]], "sites_fractional": [["W", 0.1842, 0.6706, 0.0575], ["S", 0.8499, 0.3367, 0.9979], ["S", 0.8505, 0.3373, 0.1178], ["W", 0.3504, 0.0032, 0.058], ["S", 0.0167, 0.6699, 0.9975], ["S", 0.017, 0.6695, 0.1168], ["W", 0.1838, 0.1712, 0.0577], ["S", 0.8496, 0.8366, 0.998], ["S", 0.8511, 0.837, 0.118], ["W", 0.3504, 0.504, 0.0579], ["S", 0.0169, 0.1706, 0.9979], ["S", 0.0174, 0.1711, 0.1179], ["W", 0.5183, 0.8375, 0.0574], ["S", 0.1839, 0.5036, 0.9978], ["S", 0.1838, 0.5044, 0.1178], ["W", 0.5163, 0.3375, 0.0588], ["S", 0.184, 0.004, 0.9978], ["S", 0.1834, 0.0045, 0.1171], ["W", 0.6835, 0.6702, 0.0584], ["S", 0.3509, 0.3376, 0.9981], ["S", 0.3491, 0.3375, 0.1182], ["W", 0.8508, 0.0038, 0.0581], ["S", 0.5176, 0.6701, 0.9979], ["S", 0.517, 0.6708, 0.118], ["W", 0.6841, 0.1701, 0.058], ["S", 0.3507, 0.8369, 0.9977], ["S", 0.3524, 0.8367, 0.1171], ["W", 0.8498, 0.5034, 0.0577], ["S", 0.5172, 0.1723, 0.9992], ["S", 0.5169, 0.1696, 0.1182], ["W", 0.0169, 0.8366, 0.0576], ["S", 0.682, 0.503, 0.9986], ["S", 0.6841, 0.5039, 0.1185], ["W", 0.0171, 0.3374, 0.0579], ["S", 0.6857, 0.0044, 0.9981], ["S", 0.6839, 0.0034, 0.118], ["Zr", 0.5584, 0.3904, 0.6521], ["O", 0.33, 0.5569, 0.3693], ["O", 0.4254, 0.7438, 0.2534], ["O", 0.9515, 0.2715, 0.3013], ["O", 0.3228, 0.3355, 0.5397], ["O", 0.1653, 0.6261, 0.3093], ["O", 0.8075, 0.0804, 0.6123], ["Si", 0.4617, 0.0884, 0.3429], ["Si", 0.3196, 0.6293, 0.7822], ["O", 0.6653, 0.5927, 0.6819], ["Zr", 0.3592, 0.3924, 0.408], ["Zr", 0.7986, 0.6176, 0.8154], ["Zr", 0.2808, 0.7944, 0.2661], ["O", 0.369, 0.9627, 0.6648], ["O", 0.6562, 0.6623, 0.2768], ["O", 0.6892, 0.9524, 0.8277], ["O", 0.2883, 0.4818, 0.8076], ["O", 0.4814, 0.4444, 0.3444], ["O", 0.7673, 0.1121, 0.3995], ["Zr", 0.4232, 0.7198, 0.4194], ["Zr", 0.7884, 0.908, 0.3922], ["O", 0.9799, 0.6651, 0.4435], ["O", 0.2147, 0.6552, 0.6469], ["O", 0.8885, 0.8035, 0.5766], ["Zr", 0.4969, 0.9734, 0.8333], ["O", 0.5125, 0.7081, 0.6368], ["O", 0.603, 0.2447, 0.6994], ["O", 0.7941, 0.5471, 0.8838], ["Zr", 0.7884, 0.4345, 0.5626], ["O", 0.2662, 0.7572, 0.4234], ["O", 0.7436, 0.7177, 0.4134], ["O", 0.4826, 0.9088, 0.5949], ["Zr", 0.1358, 0.4198, 0.3258], ["O", 0.108, 0.8567, 0.6376], ["O", 0.3611, 0.6676, 0.5528], ["O", 0.5519, 0.1525, 0.7926], ["O", 0.2007, 0.2758, 0.3546], ["O", 0.1931, 0.8353, 0.2069], ["Zr", 0.0782, 0.1198, 0.4759], ["Zr", 0.1112, 0.0165, 0.3445], ["O", 0.8407, 0.8498, 0.6722], ["O", 0.4395, 0.0885, 0.4985], ["O", 0.4192, 0.6461, 0.7313], ["Zr", 0.3584, 0.3069, 0.2881], ["O", 0.3929, 0.9371, 0.3157], ["O", 0.9791, 0.6265, 0.5805], ["Zr", 0.2275, 0.2581, 0.6115], ["Zr", 0.5772, 0.0573, 0.6592], ["Zr", 0.2756, 0.3141, 0.7698], ["O", 0.7153, 0.4351, 0.7804], ["O", 0.91, 0.3371, 0.5561], ["O", 0.5796, 0.8921, 0.4607], ["O", 0.6962, 0.7174, 0.8658], ["Si", 0.7009, 0.9325, 0.5029], ["O", 0.4649, 0.0589, 0.4047], ["O", 0.6502, 0.8282, 0.5515], ["O", 0.7289, 0.0904, 0.5187], ["Zr", 0.4732, 0.2895, 0.5073], ["O", 0.6707, 0.2049, 0.6003], ["O", 0.72, 0.7499, 0.7762], ["O", 0.6177, 0.1938, 0.3217], ["O", 0.9659, 0.6483, 0.7121], ["O", 0.1723, 0.6182, 0.7593], ["O", 0.2042, 0.3614, 0.7083], ["O", 0.8424, 0.9553, 0.4773], ["O", 0.3589, 0.1903, 0.6419], ["O", 0.0748, 0.8162, 0.3103], ["O", 0.6345, 0.946, 0.6997], ["Zr", 0.2224, 0.0193, 0.6856], ["O", 0.179, 0.4122, 0.5997], ["O", 0.2998, 0.9645, 0.8446], ["O", 0.0897, 0.0903, 0.6542], ["O", 0.163, 0.9112, 0.3946], ["O", 0.5715, 0.3835, 0.5746], ["O", 0.1585, 0.1166, 0.2685], ["O", 0.8894, 0.9006, 0.3265], ["O", 0.4881, 0.3303, 0.2342], ["O", 0.0578, 0.1235, 0.5569], ["Zr", 0.2412, 0.4594, 0.5241], ["O", 0.8922, 0.6542, 0.2281], ["O", 0.3473, 0.142, 0.3345], ["Zr", 0.4831, 0.6441, 0.3022], ["Zr", 0.884, 0.6823, 0.6487], ["Zr", 0.7602, 0.5441, 0.4283], ["O", 0.3953, 0.767, 0.8166], ["Zr", 0.6388, 0.1522, 0.4521], ["Si", 0.5025, 0.7739, 0.5831], ["Zr", 0.2498, 0.8078, 0.6037], ["O", 0.4617, 0.3305, 0.7492], ["O", 0.0103, 0.4542, 0.3763], ["Zr", 0.2713, 0.9379, 0.4599], ["Si", 0.791, 0.183, 0.5726], ["O", 0.3012, 0.4545, 0.2736], ["Zr", 0.3004, 0.5384, 0.6644], ["O", 0.7723, 0.472, 0.6372], ["O", 0.7877, 0.5739, 0.5077], ["O", 0.5735, 0.797, 0.3618], ["O", 0.1031, 0.9489, 0.4911], ["O", 0.6721, 0.3025, 0.5026], ["Zr", 0.144, 0.9684, 0.8134], ["Zr", 0.9204, 0.9797, 0.6099], ["O", 0.1844, 0.0997, 0.7512], ["Si", 0.0893, 0.7055, 0.754], ["Zr", 0.6426, 0.7632, 0.7043], ["Si", 0.7635, 0.8606, 0.8264], ["Zr", 0.0746, 0.6845, 0.3722], ["O", 0.3888, 0.5546, 0.4637], ["Si", 0.5853, 0.2868, 0.7587], ["O", 0.7303, 0.3363, 0.4109], ["O", 0.5406, 0.0216, 0.9048], ["Zr", 0.8154, 0.2756, 0.352], ["O", 0.0112, 0.7133, 0.8075], ["O", 0.9318, 0.9151, 0.8313], ["O", 0.2041, 0.8079, 0.5265], ["O", 0.1901, 0.8753, 0.7467], ["O", 0.4051, 0.4395, 0.6397], ["Zr", 0.9837, 0.7462, 0.5199], ["Zr", 0.8501, 0.7069, 0.2943], ["O", 0.1262, 0.3249, 0.4695], ["O", 0.5417, 0.4215, 0.4475], ["O", 0.2874, 0.2003, 0.4509], ["O", 0.2112, 0.1859, 0.8384], ["O", 0.0058, 0.0461, 0.4034], ["O", 0.8568, 0.5856, 0.3524], ["H", 0.175, 0.9124, 0.2038], ["H", 0.9858, 0.6941, 0.2137], ["H", 0.0837, 0.1264, 0.2531], ["H", 0.573, 0.3775, 0.2145], ["H", 0.482, 0.0508, 0.9222], ["H", 0.8157, 0.4756, 0.8939], ["H", 0.2142, 0.2196, 0.8725], ["H", 0.7205, 0.7269, 0.9016]]}, "definitions": "The barrier for holes is the channel's valence edge less the insulator's, and that for electrons is the insulator's conduction edge less the channel's. By our own rule, the glass's valence edge passes over one filled level for every 20 anions, which in oxides usually puts it 0.2 to 0.7 eV under the highest, and with nitrogen can put it further. Its conduction edge passes over up to as many empty levels that are spread over fewer than ten atoms.", "run_times": ["r²SCAN and HSE06 on the channel in our DFT code, 2 runs (3 to 12 atoms): 22 to 28 s each on 16 vCPUs (AMD EPYC, Intel Xeon).", "melt, quench and vibrations of the glass with PET-MAD, 6 runs (105 atoms): 1,976 to 2,163 s each on 4 vCPUs (AMD EPYC).", "r²SCAN relaxation of the glass in our DFT code, 6 runs (105 atoms): 172 to 545 s each on 16 vCPUs (AMD EPYC, Intel Xeon).", "levels of the glass in our DFT code, once with HSE06 and twice with dielectric-dependent PBE0, 6 runs (105 atoms): 219 to 463 s each on 16 vCPUs (AMD EPYC, Intel Xeon).", "melt and quench of the film with PET-MAD, 16 runs (132 atoms): 818 to 2,270 s each on 4 vCPUs (AMD EPYC, Intel Xeon).", "relaxation of the sheet on the film with PET-MAD and D3, 16 runs (168 atoms): 542 to 811 s each on 4 vCPUs (AMD EPYC).", "r²SCAN+rVV10 relaxation of the stack in our DFT code, 16 runs (168 atoms): 67 to 172 s each on 16 vCPUs (AMD EPYC, Intel Xeon)."]}